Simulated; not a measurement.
{"formula": "W8Mo2Fe", "space_group": "C2/m", "property": "altermagnetism and spin splitting", "method": {"name": "r²SCAN", "program": "dft", "known_error": "Its classing of a given order agreed with a second analysis for all 137 antiferromagnets in our tests, so it is as sure as the calculated order and structure."}, "notes": ["These values belong to the calculated collinear order, which may well not be the real one, and another order would have others.", "The values leave out spin–orbit coupling.", "The remaining notes are on the crystal's structure and ground state.", "r²SCAN puts the magnetic metals Cr, Fe and Co too low in energy beside many of their compounds, so one that has been made can seem unstable, most of all where that element is among its competing phases.", "r²SCAN can give a metal moments that are too large, or that the real one lacks, and can choose the wrong order."], "caution": "The crystal's structure or ground state is in some doubt; see the notes after the results.", "values": {"is_altermagnet": false, "largest_spin_moment_within_a_sphere_μB": 2.68}, "structure": {"cell": {"a": 16.002, "b": 3.157, "c": 7.017, "beta": 105.23}, "sites": [["W", "4i", 0.0904, 0, 0.4512], ["W", "4i", 0.1803, 0, 0.9081], ["W", "4i", 0.3651, 0, 0.8209], ["W", "4i", 0.4556, 0, 0.2698], ["Mo", "4i", 0.2726, 0, 0.3631], ["Fe", "2a", 0, 0, 0]], "relaxed_in": "r²SCAN", "starting_structure": "a calculated one from the Alexandria database"}, "ground_state": {"method": "r²SCAN", "program": "dft", "energy_above_hull_meV_per_atom": 73, "magnetic_order": "antiferromagnetic"}, "notes_on_the_results": {"notes": ["In the calculated order, spins are parallel out to 7.69 Å, and opposed in all of the Fe–Fe pairs at 8.16 Å and in all at 9.29 Å. The real crystal's pattern can be another.", "It isn't an altermagnet, since a translation takes one spin's atoms to the other's, which makes the two spins' bands the same at every k-point. None of the orders that were searched is one.", "The remaining notes are on the crystal's structure and ground state.", "A non-collinear magnetic order, of which none was calculated, is likely to be lower."]}}